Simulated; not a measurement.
{"subject": "Diffusion of Br along the Σ5 (310)[001] symmetric tilt boundary of Ir (fcc)", "series": ["Solutes and the host's own atoms diffusing along the Σ5 (310)[001] symmetric tilt boundary of Ir (fcc), in which the moving element changes", "Diffusion of Br along grain boundaries of Ir (fcc), in which the boundary changes", "Diffusion of Br along the Σ5 (310)[001] symmetric tilt boundary of metals, in which the host changes"], "method": "Plane-wave PAW r²SCAN, at a cutoff of 570 eV, with no spin–orbit coupling, zero-point energy, tunnelling or entropy. The periodic cell has 176 sites and one defect, 9.8 Å from its images. Its size is fixed, as are the atoms at its second boundary, 13.8 Å away. The perfect crystal's cell has 108 sites, and meshes that are about as dense. A learned potential proposed the defect's forms and the hops between them, some of several atoms at once, within about 4.5 Å of the boundary. An optimiser of ours then relaxed on r²SCAN's forces the forms that might be lowest, and the forms and saddles of the lowest routes, aiming at 0.03 eV/Å, on 4 k-points and with a Gaussian smearing of 0.25 eV. Those runs had no spin. It passed by those of the host's hops that the potential, corrected by the case's DFT results, put about 0.3 eV or more under their route's top. Hops in which atoms pass from site to site in a ring round the cell were left out. Each relaxed hop was traced from end to end, in steps that move no atom by more than about 1 Å, so a short one may have no points but its ends and its top. No frequencies were calculated. Each energy is a single point on 23 k-points, with a search for lower electronic states, extrapolated from a smearing of 0.15 eV. There the program solves a few k-points and interpolates to the rest, and the search's trials take a coarser mesh. The other methods are such single points on r²SCAN's deciding structures, on 23 k-points, scaled to their own volume of Ir: PBEsol (330 eV, lengths × 0.9959) and RPBE (330 eV, lengths × 1.011). Lengths, charges and moments are r²SCAN's. A route is a chain of hops that carries Br on without end, at least partly along the named direction, and its migration barrier is its highest point over that defect's lowest form. A guest and its vacancy or extra atom travel together, within about half the cell's width, so routes on which they part are left out. Each activation energy counts from the lowest state in its own cell, so where the boundary binds the mover it can have a higher one than the crystal and still carry more. An activation energy adds the cost of forming that defect from the lowest state of Br in the same cell, with the host's atoms taken from or given to the perfect crystal.", "known_errors": "In random cases without a gap, a second search, twice as hard and on another potential, changed the easiest direction's value by 0.03 eV on average (2% of the mean value), and by over 0.1 eV in 4 of 32, and the other direction's by 0.02 eV on average (1% of the mean value), and by over 0.1 eV in 3 of 32. In tests, mostly of metals' grain boundaries, a new search in a cell of about twice the area changed the easiest direction's value by 0.15 eV on average (8% of the mean value), and by over 0.1 eV in 7 of 12, and the other direction's by 0.13 eV on average (6% of the mean value), and by over 0.1 eV in 3 of 11. One ordered boundary or interface at 0 K isn't a real one, which is more disordered and has many routes.", "lab_check": "This sort missed its lab check, of activation energies in metals. Differences between guests in one metal were off by 0.41 eV, or 148% of their measured size. Differences between metals' self-diffusion were off by 0.50 eV, or 54% of their measured size. Most guests' measurements are of the triple product, which includes segregation, and were compared with the route's top over the guest in the perfect crystal. The median of three of our higher-energy boundaries stood for a polycrystal. Each was taken in its easiest direction, though a real polycrystal needs the harder ones too.", "clean_boundary": {"method": "r²SCAN", "crystal": "fcc", "sigma": 5, "disorientation_deg": 36.87, "energy_J_m2": 1.66, "excess_volume_A": 0.41, "work_of_separation_J_m2": 5.01, "roomiest_hole_radius_A": 2.13, "roomiest_hole_radius_in_the_bulk_A": 1.92, "repeat_in_coincidence_cells": 1, "found_by": "A search of 1,660 trials on interatomic potentials, ranked by the learned PET-MAD, varied the grains' slide, the boundary's number of atoms and its repeat, at the crystal's composition. r²SCAN relaxed the lowest candidates, and this is the lowest of those that ended soundly, or the simplest that ties with it."}, "doubts": ["Some of these results are doubtful; see the notes after them."], "in_the_perfect_crystal": [{"defect": "Br on a site", "searched": {"PET-MAD": {"starts": 5, "forms": 1}, "r²SCAN": {"forms": 1}}, "forms": [{"form": "A", "Br": {"neighbours_A": {"Ir": [2.51, 2.55, 2.63, 2.68, 2.72, 2.76, 2.83, 2.87, 2.9, 2.95, 3.01, 3.04]}, "next_atom_beyond_those_A": 3.59, "Voronoi_volume_A3": 15.0, "from_the_nearest_Ir_site_A": 0.31, "Bader_charge_e": 0.0}, "over_the_lowest_form_eV": {"r²SCAN": 0.0}}], "lowest_form_over_the_lowest_state_of_Br_here_eV": {"r²SCAN": 0.0, "PBEsol": 0.0, "RPBE": 0.0}}, {"defect": "Br in place of Ir, with one Ir vacancy", "searched": {"PET-MAD": {"starts": 20, "forms": 6, "paths": 16}, "r²SCAN": {"forms": 2, "paths": 1}}, "forms": [{"form": "A", "Br": {"neighbours_A": {"Ir": [2.47, 2.47, 2.47, 2.48]}, "next_atom_beyond_those_A": 2.92, "Voronoi_volume_A3": 17.8, "from_the_nearest_Ir_site_A": 0.89, "Bader_charge_e": -0.07}, "emptiest_Ir_site_before_it_was_emptied": {"neighbours_A": {"Ir": [2.72, 2.72, 2.72, 2.72, 2.72, 2.72, 2.72, 2.72, 2.72, 2.72, 2.72, 2.72]}, "next_atom_beyond_those_A": 3.84, "Voronoi_volume_A3": 14.2}, "nearest_atom_to_that_site_now_A": 1.83, "Br_to_that_A": 1.83, "over_the_lowest_form_eV": {"r²SCAN": 0.0}}, {"form": "B", "Br": {"neighbours_A": {"Ir": [2.56, 2.56, 2.57, 2.57, 2.77, 2.8, 2.81, 2.83, 3.01, 3.02, 3.04, 3.04]}, "next_atom_beyond_those_A": 3.49, "Voronoi_volume_A3": 15.1, "from_the_nearest_Ir_site_A": 0.36, "Bader_charge_e": -0.02}, "emptiest_Ir_site_before_it_was_emptied": {"neighbours_A": {"Ir": [2.72, 2.72, 2.72, 2.72, 2.72, 2.72, 2.72, 2.72, 2.72, 2.72, 2.72, 2.72]}, "next_atom_beyond_those_A": 3.84, "Voronoi_volume_A3": 14.2}, "nearest_atom_to_that_site_now_A": 2.61, "Br_to_that_A": 4.4, "over_the_lowest_form_eV": {"r²SCAN": 1.47}}], "lowest_form_over_the_lowest_state_of_Br_here_eV": {"r²SCAN": 0.05, "PBEsol": 0.53, "RPBE": 0.19}, "main_hops": [{"hop": 1, "between_forms": ["A", "B"], "atoms_that_move_A": [["Ir", 2.58]], "Ir_at_the_top": {"neighbours_A": {"Ir": [2.46, 2.48, 2.51, 2.54, 2.76, 2.87, 3.03, 3.11], "Br": [2.91]}, "next_atom_beyond_those_A": 3.46, "Voronoi_volume_A3": 17.2, "Bader_charge_e": 0.08}, "top_over_its_two_ends_eV": {"r²SCAN": [3.04, 1.57]}, "top_over_the_lowest_form_eV": {"r²SCAN": 3.04}}], "lowest_route_in_any_direction": {"hops_in_a_repeat": 4, "repeat_A": 2.72, "highest_hop": 1, "migration_barrier_eV": {"r²SCAN": 3.04, "PBEsol": 3.06, "RPBE": 2.79}}}, {"defect": "Br as an interstitial, or on a site beside an interstitial Ir atom", "not_calculated": "The learned potential put this defect's forms, and any routes that it found, over 1 eV above another's."}], "at_the_boundary": [{"defect": "Br on a site", "searched": {"PET-MAD": {"starts": 23, "forms": 7}, "r²SCAN": {"forms": 1}}, "forms": [{"form": "A", "Br": {"height_A": 0.61, "neighbours_A": {"Ir": [2.5, 2.51]}, "next_atom_beyond_those_A": 2.77, "Voronoi_volume_A3": 18.1, "from_the_nearest_Ir_site_A": 0.56, "Bader_charge_e": -0.09}, "over_the_lowest_form_eV": {"r²SCAN": 0.0}}], "lowest_form_over_the_lowest_state_of_Br_here_eV": {"r²SCAN": 0.0, "PBEsol": 0.0, "RPBE": 0.0}}, {"defect": "Br in place of Ir, with one Ir vacancy", "searched": {"PET-MAD": {"starts": 169, "forms": 145, "paths": 1282}, "r²SCAN": {"forms": 17, "paths": 17, "further_tops_looked_at": 37}}, "forms": [{"form": "A", "Br": {"height_A": 0.43, "neighbours_A": {"Ir": [2.58, 2.6, 2.61]}, "next_atom_beyond_those_A": 2.99, "Voronoi_volume_A3": 20.7, "from_the_nearest_Ir_site_A": 1.08, "Bader_charge_e": -0.17}, "emptiest_Ir_site_before_it_was_emptied": {"height_A": 1.81, "neighbours_A": {"Ir": [2.5, 2.64, 2.65, 2.65, 2.67, 2.68, 2.71, 2.71, 2.74, 2.74]}, "next_atom_beyond_those_A": 3.69, "Voronoi_volume_A3": 14.9}, "nearest_atom_to_that_site_now_A": 1.42, "Br_to_that_A": 1.42, "over_the_lowest_form_eV": {"r²SCAN": 0.0}}, {"form": "B", "Br": {"height_A": 0.14, "neighbours_A": {"Ir": [2.48, 2.6, 2.62, 2.79, 2.99]}, "next_atom_beyond_those_A": 3.2, "Voronoi_volume_A3": 20.8, "from_the_nearest_Ir_site_A": 1.27, "Bader_charge_e": -0.13}, "emptiest_Ir_site_before_it_was_emptied": {"height_A": 0.59, "neighbours_A": {"Ir": [2.5, 2.63, 2.63, 2.64, 2.66, 2.77, 2.77, 2.78, 2.78]}, "next_atom_beyond_those_A": 3.26, "Voronoi_volume_A3": 15.4}, "nearest_atom_to_that_site_now_A": 1.57, "Br_to_that_A": 1.57, "over_the_lowest_form_eV": {"r²SCAN": 0.24}}, {"form": "C", "Br": {"height_A": 0.54, "neighbours_A": {"Ir": [2.51, 2.58, 2.68, 2.77, 2.79, 2.91]}, "next_atom_beyond_those_A": 3.32, "Voronoi_volume_A3": 20.3, "from_the_nearest_Ir_site_A": 1.41, "Bader_charge_e": -0.14}, "emptiest_Ir_site_before_it_was_emptied": {"height_A": 1.09, "neighbours_A": {"Ir": [2.72, 2.72, 2.72, 2.74, 2.74, 2.74, 2.77, 2.77, 2.78, 2.78]}, "next_atom_beyond_those_A": 3.46, "Voronoi_volume_A3": 16.6}, "nearest_atom_to_that_site_now_A": 1.45, "Br_to_that_A": 1.45, "over_the_lowest_form_eV": {"r²SCAN": 0.73}}, {"form": "D", "Br": {"height_A": 0.08, "neighbours_A": {"Ir": [2.39, 2.42, 2.56]}, "next_atom_beyond_those_A": 2.89, "Voronoi_volume_A3": 19.5, "from_the_nearest_Ir_site_A": 1.36, "Bader_charge_e": -0.08}, "emptiest_Ir_site_before_it_was_emptied": {"height_A": 1.81, "neighbours_A": {"Ir": [2.5, 2.64, 2.65, 2.65, 2.67, 2.68, 2.71, 2.71, 2.74, 2.74]}, "next_atom_beyond_those_A": 3.69, "Voronoi_volume_A3": 14.9}, "nearest_atom_to_that_site_now_A": 2.36, "Br_to_that_A": 2.36, "over_the_lowest_form_eV": {"r²SCAN": 1.16}}, {"form": "E", "Br": {"height_A": 0.62, "neighbours_A": {"Ir": [2.49, 2.51, 2.74, 2.82, 3.03, 3.03]}, "next_atom_beyond_those_A": 3.12, "Voronoi_volume_A3": 18.3, "from_the_nearest_Ir_site_A": 0.55, "Bader_charge_e": -0.09}, "emptiest_Ir_site_before_it_was_emptied": {"height_A": 1.81, "neighbours_A": {"Ir": [2.5, 2.64, 2.65, 2.65, 2.67, 2.68, 2.71, 2.71, 2.74, 2.74]}, "next_atom_beyond_those_A": 3.69, "Voronoi_volume_A3": 14.9}, "nearest_atom_to_that_site_now_A": 2.3, "Br_to_that_A": 5.08, "over_the_lowest_form_eV": {"r²SCAN": 1.21}}, {"form": "F", "Br": {"height_A": 0.55, "neighbours_A": {"Ir": [2.51, 2.56, 2.65]}, "next_atom_beyond_those_A": 3.06, "Voronoi_volume_A3": 20.1, "from_the_nearest_Ir_site_A": 1.41, "Bader_charge_e": -0.15}, "emptiest_Ir_site_before_it_was_emptied": {"height_A": 1.81, "neighbours_A": {"Ir": [2.5, 2.64, 2.65, 2.65, 2.67, 2.68, 2.71, 2.71, 2.74, 2.74]}, "next_atom_beyond_those_A": 3.69, "Voronoi_volume_A3": 14.9}, "nearest_atom_to_that_site_now_A": 1.51, "Br_to_that_A": 1.51, "host_atoms_well_off_their_sites": 2, "over_the_lowest_form_eV": {"r²SCAN": 1.6}}], "lowest_form_over_the_lowest_state_of_Br_here_eV": {"r²SCAN": 0.24, "PBEsol": 0.51, "RPBE": 0.25}, "main_hops": [{"hop": 1, "between_forms": ["E", "C"], "atoms_that_move_A": [["Ir", 2.34], ["Br", 1.58]], "Br_at_the_top": {"height_A": 0.79, "neighbours_A": {"Ir": [2.45, 2.59, 2.76, 2.87, 3.06, 3.06, 3.15]}, "next_atom_beyond_those_A": 3.16, "Voronoi_volume_A3": 19.2, "Bader_charge_e": -0.11}, "top_over_its_two_ends_eV": {"r²SCAN": [0.88, 1.37]}, "top_over_the_lowest_form_eV": {"r²SCAN": 2.09}}, {"hop": 2, "between_forms": ["one that isn't listed", "D"], "atoms_that_move_A": [["Ir", 1.57]], "Ir_at_the_top": {"height_A": 1.78, "neighbours_A": {"Ir": [2.51, 2.57, 2.58, 2.68, 2.74, 2.75, 2.97, 3.15]}, "next_atom_beyond_those_A": 3.3, "Voronoi_volume_A3": 17.8, "Bader_charge_e": 0.06}, "top_over_the_lowest_form_eV": {"r²SCAN": 2.17}}, {"hop": 3, "between_forms": ["D", "C"], "atoms_that_move_A": [["Ir", 2.44], ["Br", 0.93]], "Br_at_the_top": {"height_A": 0.81, "neighbours_A": {"Ir": [2.44, 2.56, 2.61, 2.67, 2.78, 3.05]}, "next_atom_beyond_those_A": 3.17, "Voronoi_volume_A3": 17.9, "Bader_charge_e": -0.1}, "top_over_its_two_ends_eV": {"r²SCAN": [1.04, 1.47]}, "top_over_the_lowest_form_eV": {"r²SCAN": 2.2}}, {"hop": 4, "between_forms": ["A", "B"], "atoms_that_move_A": [["Ir", 2.84], ["Br", 1.64]], "Br_at_the_top": {"height_A": 0.37, "neighbours_A": {"Ir": [2.37, 2.4, 2.53, 2.58]}, "next_atom_beyond_those_A": 2.91, "Voronoi_volume_A3": 17.4, "Bader_charge_e": -0.12}, "top_over_its_two_ends_eV": {"r²SCAN": [2.23, 1.99]}, "top_over_the_lowest_form_eV": {"r²SCAN": 2.23}}, {"hop": 5, "between_forms": ["B", "F"], "atoms_that_move_A": [["Ir", 2.32], ["Ir", 2.31], ["Ir", 1.62], ["Br", 1.27]], "Br_at_the_top": {"height_A": 0.03, "neighbours_A": {"Ir": [2.41, 2.55, 2.67, 2.7]}, "next_atom_beyond_those_A": 3.03, "Voronoi_volume_A3": 19.0, "Bader_charge_e": -0.13}, "top_over_its_two_ends_eV": {"r²SCAN": [2.09, 0.73]}, "top_over_the_lowest_form_eV": {"r²SCAN": 2.32}}], "lowest_route_along_[001]": {"hops_in_a_repeat": 20, "repeat_A": {"[001]": 3.85, "[1-30]": 0.0}, "highest_hop": 3, "migration_barrier_eV": {"r²SCAN": 2.2, "PBEsol": 2.2, "RPBE": 2.02}}, "lowest_route_along_[1-30]": {"highest_hop": 5, "migration_barrier_eV": {"r²SCAN": 2.32, "PBEsol": 2.39, "RPBE": 2.14}}}, {"defect": "Br as an interstitial, or on a site beside an interstitial Ir atom", "searched": {"PET-MAD": {"starts": 141, "forms": 68, "paths": 1107}, "r²SCAN": {"forms": 18, "paths": 13, "further_tops_looked_at": 22}}, "forms": [{"form": "A", "Br": {"height_A": 1.53, "neighbours_A": {"Ir": [2.44, 2.45, 2.5, 2.54, 2.57]}, "next_atom_beyond_those_A": 3.0, "Voronoi_volume_A3": 16.9, "from_the_nearest_Ir_site_A": 1.27, "Bader_charge_e": -0.1}, "Ir_atom_farthest_off_a_site": {"height_A": 1.07, "neighbours_A": {"Ir": [2.49, 2.53, 2.56, 2.58, 2.62, 2.68, 2.83, 2.93], "Br": [2.57]}, "next_atom_beyond_those_A": 3.25, "Voronoi_volume_A3": 14.8, "from_the_nearest_Ir_site_A": 1.69}, "Br_to_that_A": 2.57, "host_atoms_well_off_their_sites": 3, "over_the_lowest_form_eV": {"r²SCAN": 0.0}}, {"form": "B", "Br": {"height_A": 0.72, "neighbours_A": {"Ir": [2.37, 2.4, 2.4, 2.5, 2.56, 2.56]}, "next_atom_beyond_those_A": 2.86, "Voronoi_volume_A3": 14.4, "from_the_nearest_Ir_site_A": 1.47, "Bader_charge_e": -0.08}, "host_atoms_well_off_their_sites": 1, "over_the_lowest_form_eV": {"r²SCAN": 0.26}}, {"form": "C", "Br": {"height_A": 0.79, "neighbours_A": {"Ir": [2.45, 2.45, 2.47, 2.64]}, "next_atom_beyond_those_A": 2.95, "Voronoi_volume_A3": 16.7, "from_the_nearest_Ir_site_A": 0.83, "Bader_charge_e": -0.06}, "Ir_atom_farthest_off_a_site": {"height_A": 0.24, "neighbours_A": {"Ir": [2.38, 2.51, 2.51, 2.57, 2.57, 2.75, 2.78], "Br": [2.64]}, "next_atom_beyond_those_A": 3.09, "Voronoi_volume_A3": 14.2, "from_the_nearest_Ir_site_A": 1.81}, "Br_to_that_A": 2.64, "host_atoms_well_off_their_sites": 1, "over_the_lowest_form_eV": {"r²SCAN": 0.74}}, {"form": "D", "Br": {"height_A": 0.53, "neighbours_A": {"Ir": [2.35, 2.36, 2.37, 2.4]}, "next_atom_beyond_those_A": 2.86, "Voronoi_volume_A3": 15.6, "from_the_nearest_Ir_site_A": 0.94, "Bader_charge_e": -0.07}, "Ir_atom_farthest_off_a_site": {"height_A": 0.37, "neighbours_A": {"Ir": [2.38, 2.56, 2.61, 2.65, 2.71, 2.78, 2.9], "Br": [2.4]}, "next_atom_beyond_those_A": 3.28, "Voronoi_volume_A3": 15.1, "from_the_nearest_Ir_site_A": 1.49}, "Br_to_that_A": 2.4, "host_atoms_well_off_their_sites": 2, "over_the_lowest_form_eV": {"r²SCAN": 1.06}}], "lowest_form_over_the_lowest_state_of_Br_here_eV": {"r²SCAN": 1.15, "PBEsol": 1.21, "RPBE": 1.09}, "main_hops": [{"hop": 1, "between_forms": ["C", "D"], "atoms_that_move_A": [["Br", 2.23], ["Ir", 1.88], ["Ir", 1.49], ["Ir", 1.12]], "Br_at_the_top": {"height_A": 0.31, "neighbours_A": {"Ir": [2.32, 2.35, 2.36, 2.4, 2.58, 2.7]}, "next_atom_beyond_those_A": 3.21, "Voronoi_volume_A3": 14.7, "Bader_charge_e": -0.05}, "top_over_its_two_ends_eV": {"r²SCAN": [0.6, 0.29]}, "top_over_the_lowest_form_eV": {"r²SCAN": 1.34}}, {"hop": 2, "between_forms": ["C", "B"], "atoms_that_move_A": [["Ir", 1.96], ["Br", 1.73], ["Ir", 1.55]], "Br_at_the_top": {"height_A": 0.42, "neighbours_A": {"Ir": [2.31, 2.35, 2.48, 2.49, 2.49, 2.49, 2.72]}, "next_atom_beyond_those_A": 3.09, "Voronoi_volume_A3": 13.3, "Bader_charge_e": -0.08}, "top_over_its_two_ends_eV": {"r²SCAN": [0.8, 1.28]}, "top_over_the_lowest_form_eV": {"r²SCAN": 1.54}}], "lowest_route_along_[001]": {"hops_in_a_repeat": 10, "repeat_A": {"[001]": 3.84, "[1-30]": 0.0}, "highest_hop": 1, "migration_barrier_eV": {"r²SCAN": 1.34, "PBEsol": 1.33, "RPBE": 1.3}}, "lowest_route_along_[1-30]": {"hops_in_a_repeat": 16, "repeat_A": {"[001]": 0.0, "[1-30]": 6.08}, "highest_hop": 2, "migration_barrier_eV": {"r²SCAN": 1.54, "PBEsol": 1.36, "RPBE": 1.45}}}], "result": {"in the perfect crystal": {"carried_in_r²SCAN_by": "Br in place of Ir, with one Ir vacancy", "activation_energy_eV": {"r²SCAN": 3.1, "PBEsol": 3.6, "RPBE": 2.99}}, "along [001]": {"carried_in_r²SCAN_by": "Br in place of Ir, with one Ir vacancy", "activation_energy_eV": {"r²SCAN": 2.44, "PBEsol": 2.54, "RPBE": 2.28}}, "along [1-30]": {"carried_in_r²SCAN_by": "Br in place of Ir, with one Ir vacancy", "activation_energy_eV": {"r²SCAN": 2.57, "PBEsol": 2.56, "RPBE": 2.4}}, "segregation_energy_eV_negative_if_bound": {"r²SCAN": -2.41, "PBEsol": -2.19, "RPBE": -2.15}, "easiest_top_over_the_lowest_state_in_the_perfect_crystal_eV": {"r²SCAN": 0.04, "PBEsol": 0.35, "RPBE": 0.12}, "easiest_direction_less_the_perfect_crystal_eV": {"r²SCAN": -0.65, "PBEsol": -1.06, "RPBE": -0.71}, "agreement": "The methods agree on the sign. In r²SCAN, PBEsol and RPBE the activation energy is lower along the boundary. They span 0.41 eV, or 39% of the largest.", "with_the_segregation_energy_counted": {"about": "That difference plus the segregation energy is the change in the activation energy of the flux of Br, while it's dilute and in equilibrium with the perfect crystal. A strongly bound one soon fills its sites, and then gains less.", "easiest_direction_less_the_perfect_crystal_eV": {"r²SCAN": -3.06, "PBEsol": -3.25, "RPBE": -2.86}, "agreement": "The methods agree on the sign. In r²SCAN, PBEsol and RPBE that flux has a lower activation energy along the boundary. They span 0.39 eV, or 12% of the largest."}, "log10_rates": {"about": "The common logarithm of (kT/h) exp(−E/kT), per second, with that activation energy as E. The prefactor is assumed, and entropies and correlation are left out, so it may be off by a few powers of ten.", "at_100_C": {"easiest direction": {"r²SCAN": -20.1, "PBEsol": -21.4, "RPBE": -17.9, "spread": 3.5}, "perfect crystal": {"r²SCAN": -29.0, "PBEsol": -35.7, "RPBE": -27.5, "spread": 8.2}}, "at_400_C": {"easiest direction": {"r²SCAN": -5.1, "PBEsol": -5.9, "RPBE": -3.9, "spread": 2.0}, "perfect crystal": {"r²SCAN": -10.1, "PBEsol": -13.8, "RPBE": -9.2, "spread": 4.6}}}}, "structures": {"of": "Br in place of Ir, with one Ir vacancy, at the boundary, relaxed in r²SCAN", "cell_A": [[7.69, 6.0794, 0.0], [-7.69, 6.0794, 0.0], [0.0, 0.0, 27.5599]], "boundary_at_z_A": 13.78, "symbols": "Ir Ir Ir Ir Ir Ir Ir Ir Ir Ir Ir Ir Ir Ir Ir Ir Ir Ir Ir Ir Ir Ir Ir Ir Ir Ir Ir Ir Ir Ir Ir Ir Ir Ir Ir Ir Ir Ir Ir Ir Ir Ir Ir Ir Ir Ir Ir Ir Ir Ir Ir Ir Ir Ir Ir Ir Ir Ir Ir Ir Ir Ir Ir Ir Ir Ir Ir Ir Ir Ir Ir Ir Ir Ir Ir Ir Ir Ir Ir Ir Ir Ir Ir Ir Ir Ir Ir Ir Ir Ir Ir Ir Ir Ir Ir Ir Ir Ir Ir Ir Ir Ir Ir Ir Ir Ir Ir Ir Ir Ir Ir Ir Ir Ir Ir Ir Ir Ir Ir Ir Ir Ir Ir Ir Ir Ir Ir Ir Ir Ir Ir Ir Ir Ir Ir Ir Ir Ir Ir Ir Ir Ir Ir Ir Ir Ir Ir Ir Ir Ir Ir Ir Ir Ir Ir Ir Ir Ir Ir Ir Ir Ir Ir Ir Ir Ir Ir Ir Ir Ir Ir Ir Ir Ir Br", "lowest_form_A": [[-0.96, 8.61, 0.59], [-2.88, 6.67, 1.09], [-0.96, 10.94, 1.81], [-0.96, 7.9, 25.75], [-2.88, 9.71, 26.47], [-0.96, 11.64, 26.97], [2.88, 2.53, 0.59], [0.96, 0.59, 1.09], [2.88, 4.87, 1.81], [2.88, 1.83, 25.75], [0.96, 3.63, 26.47], [2.88, 5.57, 26.97], [2.88, 8.61, 0.59], [0.96, 6.67, 1.09], [2.88, 10.94, 1.81], [2.88, 7.9, 25.75], [0.96, 9.71, 26.47], [2.88, 11.64, 26.97], [6.73, 8.61, 0.59], [4.81, 6.67, 1.09], [6.73, 10.94, 1.81], [6.73, 7.9, 25.75], [4.81, 9.71, 26.47], [6.73, 11.64, 26.97], [-2.88, 9.1, 2.32], [-0.96, 7.31, 2.91], [-2.88, 11.54, 3.54], [-0.96, 9.73, 4.19], [-2.88, 7.92, 4.76], [-0.96, 12.16, 5.36], [-2.89, 10.35, 6.0], [-0.96, 8.52, 6.61], [-2.89, 6.72, 7.18], [-0.95, 10.96, 7.82], [-2.89, 9.15, 8.42], [-0.97, 7.31, 9.03], [-2.89, 11.6, 9.62], [-0.96, 9.77, 10.24], [-2.89, 7.93, 10.85], [-0.97, 6.12, 11.45], [-2.89, 10.34, 12.0], [-0.94, 8.61, 12.66], [-2.89, 9.52, 14.42], [-0.97, 11.54, 14.85], [-0.95, 9.12, 16.13], [-2.89, 10.88, 16.69], [-0.98, 6.68, 17.3], [-2.88, 8.47, 17.94], [-0.96, 10.3, 18.53], [-2.89, 6.07, 19.11], [-0.97, 7.87, 19.74], [-2.88, 9.71, 20.37], [-0.95, 11.52, 20.94], [-2.88, 7.27, 21.58], [-0.96, 9.1, 22.2], [-2.88, 10.93, 22.78], [-0.96, 6.67, 23.37], [-2.88, 8.48, 24.02], [-0.96, 10.34, 24.65], [-2.88, 12.13, 25.24], [0.96, 3.02, 2.32], [2.88, 1.23, 2.92], [0.96, 5.46, 3.54], [2.88, 3.65, 4.19], [0.96, 1.84, 4.76], [2.89, 6.09, 5.36], [0.96, 4.27, 5.98], [2.88, 2.44, 6.61], [0.96, 0.64, 7.18], [2.87, 4.88, 7.82], [0.96, 3.06, 8.42], [2.89, 1.24, 9.03], [0.96, 5.51, 9.6], [2.88, 3.69, 10.25], [0.96, 1.85, 10.86], [2.88, 0.04, 11.45], [0.95, 4.28, 11.98], [2.85, 2.53, 12.66], [0.98, 0.55, 13.18], [0.96, 3.52, 14.38], [2.89, 5.46, 14.85], [0.99, 1.18, 15.6], [2.86, 3.04, 16.13], [0.95, 4.83, 16.7], [2.9, 0.6, 17.3], [0.97, 2.41, 17.97], [2.88, 4.22, 18.53], [0.96, -0.02, 19.15], [2.89, 1.79, 19.75], [0.96, 3.63, 20.39], [2.87, 5.44, 20.94], [0.96, 1.2, 21.58], [2.89, 3.02, 22.2], [0.96, 4.85, 22.8], [2.88, 0.59, 23.37], [0.96, 2.4, 24.02], [2.88, 4.26, 24.64], [0.96, 6.05, 25.24], [0.96, 9.1, 2.32], [2.88, 7.31, 2.92], [0.96, 11.54, 3.54], [2.88, 9.73, 4.19], [0.96, 7.92, 4.76], [2.88, 12.17, 5.36], [0.96, 10.35, 5.98], [2.88, 8.51, 6.61], [0.96, 6.72, 7.18], [2.88, 10.96, 7.81], [0.96, 9.14, 8.42], [2.88, 7.32, 9.03], [0.96, 11.59, 9.6], [2.89, 9.78, 10.25], [0.96, 7.93, 10.86], [2.88, 6.13, 11.47], [0.96, 10.36, 11.98], [2.88, 8.54, 12.69], [0.93, 6.63, 13.18], [0.97, 9.6, 14.38], [2.84, 11.46, 14.9], [0.93, 7.26, 15.6], [2.88, 9.08, 16.11], [0.96, 10.91, 16.7], [2.88, 6.67, 17.32], [0.95, 8.49, 17.97], [2.89, 10.31, 18.54], [0.96, 6.06, 19.15], [2.88, 7.88, 19.76], [0.96, 9.71, 20.39], [2.88, 11.52, 20.95], [0.96, 7.28, 21.58], [2.89, 9.1, 22.2], [0.96, 10.93, 22.8], [2.88, 6.66, 23.37], [0.96, 8.48, 24.02], [2.88, 10.34, 24.64], [0.96, 12.13, 25.24], [4.81, 9.1, 2.32], [6.73, 7.31, 2.92], [4.8, 11.54, 3.54], [6.73, 9.73, 4.19], [4.8, 7.92, 4.76], [6.73, 12.17, 5.36], [4.8, 10.35, 5.98], [6.72, 8.51, 6.61], [4.8, 6.72, 7.18], [6.73, 10.96, 7.81], [4.8, 9.15, 8.43], [6.73, 7.32, 9.03], [4.8, 11.59, 9.63], [6.72, 9.78, 10.25], [4.8, 7.92, 10.87], [6.73, 6.13, 11.47], [4.8, 10.36, 11.98], [6.73, 8.54, 12.69], [4.8, 6.62, 13.19], [4.8, 9.6, 14.37], [6.77, 11.46, 14.9], [4.8, 7.24, 15.6], [6.73, 9.08, 16.1], [4.8, 10.9, 16.71], [6.73, 6.67, 17.32], [4.8, 8.49, 17.96], [6.72, 10.31, 18.53], [4.8, 6.07, 19.13], [6.73, 7.88, 19.76], [4.8, 9.72, 20.38], [6.73, 11.52, 20.95], [4.8, 7.28, 21.58], [6.73, 9.1, 22.2], [4.81, 10.93, 22.8], [6.72, 6.66, 23.37], [4.8, 8.48, 24.02], [6.73, 10.34, 24.64], [4.81, 12.13, 25.24], [-2.88, 6.95, 14.21]], "top_of_the_easiest_route_A": [[-0.96, 8.61, 0.59], [-2.88, 6.67, 1.09], [-0.96, 10.94, 1.81], [-0.96, 7.9, 25.75], [-2.88, 9.71, 26.47], [-0.96, 11.64, 26.97], [2.88, 2.53, 0.59], [0.96, 0.59, 1.09], [2.88, 4.87, 1.81], [2.88, 1.83, 25.75], [0.96, 3.63, 26.47], [2.88, 5.57, 26.97], [2.88, 8.61, 0.59], [0.96, 6.67, 1.09], [2.88, 10.94, 1.81], [2.88, 7.9, 25.75], [0.96, 9.71, 26.47], [2.88, 11.64, 26.97], [6.73, 8.61, 0.59], [4.81, 6.67, 1.09], [6.73, 10.94, 1.81], [6.73, 7.9, 25.75], [4.81, 9.71, 26.47], [6.73, 11.64, 26.97], [-2.88, 9.1, 2.32], [-0.96, 7.3, 2.91], [-2.88, 11.53, 3.54], [-0.95, 9.72, 4.19], [-2.87, 7.91, 4.76], [-0.95, 12.15, 5.37], [-2.87, 10.34, 5.99], [-0.94, 8.51, 6.6], [-2.87, 6.71, 7.18], [-0.93, 10.96, 7.8], [-2.86, 9.14, 8.42], [-0.94, 7.32, 9.03], [-2.87, 11.58, 9.61], [-0.94, 9.78, 10.25], [-2.88, 7.93, 10.83], [-0.91, 6.02, 11.37], [-2.95, 10.39, 12.01], [-3.08, 6.82, 14.3], [-2.97, 9.53, 14.44], [-1.0, 11.51, 14.82], [-0.98, 9.12, 16.12], [-2.9, 10.89, 16.69], [-0.99, 6.7, 17.29], [-2.9, 8.48, 17.94], [-0.99, 10.31, 18.55], [-2.9, 6.08, 19.1], [-0.98, 7.89, 19.75], [-2.9, 9.72, 20.37], [-0.96, 11.53, 20.94], [-2.9, 7.29, 21.58], [-0.97, 9.11, 22.2], [-2.9, 10.93, 22.78], [-0.97, 6.68, 23.37], [-2.89, 8.49, 24.02], [-0.96, 10.34, 24.64], [-2.89, 12.13, 25.24], [0.96, 3.02, 2.32], [2.89, 1.23, 2.92], [0.97, 5.45, 3.54], [2.89, 3.64, 4.19], [0.97, 1.83, 4.76], [2.9, 6.08, 5.36], [0.97, 4.26, 5.98], [2.9, 2.43, 6.61], [0.98, 0.63, 7.18], [2.89, 4.87, 7.81], [0.98, 3.04, 8.41], [2.91, 1.22, 9.04], [0.98, 5.48, 9.58], [2.89, 3.67, 10.24], [0.98, 1.82, 10.88], [2.94, 0.04, 11.52], [0.98, 4.23, 11.97], [2.92, 2.43, 12.71], [0.98, 0.53, 13.19], [0.95, 3.52, 14.37], [2.88, 5.46, 14.87], [0.93, 1.19, 15.61], [2.83, 3.03, 16.14], [0.94, 4.84, 16.69], [2.86, 0.62, 17.3], [0.94, 2.43, 17.98], [2.86, 4.23, 18.54], [0.94, -0.01, 19.14], [2.87, 1.81, 19.75], [0.94, 3.65, 20.38], [2.85, 5.45, 20.94], [0.95, 1.21, 21.58], [2.87, 3.03, 22.2], [0.95, 4.86, 22.8], [2.88, 0.6, 23.37], [0.95, 2.41, 24.02], [2.88, 4.26, 24.64], [0.96, 6.05, 25.24], [0.96, 9.1, 2.32], [2.89, 7.3, 2.92], [0.97, 11.53, 3.54], [2.89, 9.72, 4.19], [0.97, 7.91, 4.76], [2.89, 12.16, 5.36], [0.98, 10.34, 5.98], [2.89, 8.51, 6.61], [0.97, 6.71, 7.18], [2.9, 10.95, 7.81], [0.97, 9.14, 8.43], [2.9, 7.3, 9.01], [0.99, 11.57, 9.62], [2.91, 9.76, 10.26], [1.0, 7.9, 10.84], [2.89, 6.11, 11.45], [1.0, 10.33, 11.99], [2.85, 8.52, 12.69], [1.0, 6.55, 13.2], [0.95, 9.6, 14.36], [2.73, 11.49, 14.9], [0.93, 7.28, 15.6], [2.86, 9.1, 16.11], [0.92, 10.9, 16.71], [2.87, 6.68, 17.33], [0.94, 8.51, 17.97], [2.87, 10.33, 18.53], [0.94, 6.07, 19.14], [2.87, 7.89, 19.76], [0.95, 9.73, 20.38], [2.87, 11.53, 20.95], [0.95, 7.29, 21.58], [2.88, 9.11, 22.2], [0.96, 10.94, 22.8], [2.88, 6.67, 23.37], [0.96, 8.48, 24.02], [2.88, 10.34, 24.64], [0.96, 12.14, 25.24], [4.81, 9.1, 2.32], [6.73, 7.3, 2.92], [4.81, 11.53, 3.54], [6.73, 9.72, 4.19], [4.81, 7.91, 4.76], [6.74, 12.16, 5.36], [4.81, 10.34, 5.98], [6.74, 8.5, 6.61], [4.81, 6.71, 7.19], [6.74, 10.94, 7.8], [4.82, 9.13, 8.42], [6.74, 7.3, 9.03], [4.82, 11.57, 9.62], [6.74, 9.73, 10.24], [4.82, 7.92, 10.87], [6.74, 6.08, 11.49], [4.84, 10.37, 12.0], [6.74, 8.52, 12.7], [4.8, 6.63, 13.2], [4.78, 9.63, 14.38], [6.76, 11.49, 14.91], [4.78, 7.27, 15.6], [6.71, 9.11, 16.1], [4.78, 11.0, 16.65], [6.7, 6.69, 17.33], [4.78, 8.53, 17.95], [6.7, 10.33, 18.53], [4.79, 6.08, 19.14], [6.71, 7.89, 19.76], [4.79, 9.74, 20.38], [6.71, 11.53, 20.95], [4.79, 7.29, 21.58], [6.72, 9.11, 22.2], [4.8, 10.94, 22.8], [6.72, 6.67, 23.37], [4.8, 8.48, 24.02], [6.72, 10.34, 24.64], [4.8, 12.13, 25.24], [-1.38, 7.96, 12.97]]}, "notes_on_the_results": {"doubts": ["For Br in place of Ir, with one Ir vacancy, at the boundary: its highest hop along [1-30] moves 4 atoms at once, by 7.5 Å in all, in a cell only 9.8 Å wide, so its barrier may depend on that width."]}, "run_times": ["search for forms and paths on the learned potential PET-MAD, 28 runs (107 to 177 atoms): 2 to 3,910 s each on 8 vCPUs (AMD EPYC, AMD EPYC 9755, Intel Xeon).", "search for forms and paths on the learned potential PET-MAD, 2 runs (175 to 177 atoms): 5,682 to 11,681 s each on 16 vCPUs (AMD EPYC, Intel Xeon).", "force constants on the learned potential PET-MAD, from which DFT's optimiser starts, 25 runs (175 to 177 atoms): 54 to 283 s each on 8 vCPUs (AMD EPYC, AMD EPYC 9755, Intel Xeon).", "r²SCAN relaxations of forms, paths and saddles in the DFT code, 34 runs (175 to 177 atoms): 21 to 227 s each on one H100.", "r²SCAN single point, with a search for lower electronic states, in the DFT code, 22 runs (107 to 177 atoms): 46 to 81 s each on one H100.", "PBEsol stresses of the perfect crystal, for its lattice, in the DFT code (1 atoms): 5 s on 16 vCPUs (AMD EPYC).", "PBEsol single point, with a search for lower electronic states, in the DFT code, 8 runs (175 to 177 atoms): 27 to 34 s each on one H100.", "RPBE stresses of the perfect crystal, for its lattice, in the DFT code (1 atoms): 5 s on 16 vCPUs (AMD EPYC).", "RPBE single point, with a search for lower electronic states, in the DFT code, 8 runs (175 to 177 atoms): 28 to 33 s each on one H100.", "r²SCAN single point, with a search for lower electronic states, in the DFT code, 2 runs (108 to 176 atoms): 49 to 62 s each on one H200.", "PBEsol single point, with a search for lower electronic states, in the DFT code (176 atoms): 26 s on one H200.", "RPBE single point, with a search for lower electronic states, in the DFT code (176 atoms): 26 s on one H200.", "r²SCAN relaxations of forms, paths and saddles in the DFT code, 4 runs (107 to 108 atoms): 1,039 to 1,385 s each on 8 vCPUs (AMD EPYC 9755).", "PBEsol single point, with a search for lower electronic states, in the DFT code, 4 runs (107 to 108 atoms): 176 to 228 s each on 8 vCPUs (AMD EPYC, AMD EPYC 9755).", "RPBE single point, with a search for lower electronic states, in the DFT code, 4 runs (107 to 108 atoms): 204 to 258 s each on 8 vCPUs (AMD EPYC, AMD EPYC 9755)."]}